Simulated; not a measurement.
{"formula": "Zr3Rh2Au", "space_group": "P4/mmm", "property": "Bader charges", "method": {"name": "r²SCAN, with Bader's analysis of the density", "program": "our DFT code", "known_error": "In our tests on over 100 crystals, our DFT code's and VASP's mean charges of an element differed by 0.01 e in the median, and by about 0.3 e at most, in perchlorates, where our DFT code's match a calculation with all the electrons."}, "notes": ["A Bader charge is not an oxidation state: in a salt it's usually smaller, and in an alloy it also counts how the atoms share the space.", "Our own script averages the atoms' charges, and gives any maximum of the density on a bond between two like atoms of a non-metal or metalloid to those atoms.", "Electrons between the atoms, as in an electride, count as an atom's unless the density has a maximum there.", "The values leave out spin–orbit coupling."], "structure": {"cell": {"a": 3.258, "c": 10.408}, "sites": [["Zr", "1a", 0, 0, 0], ["Zr", "2g", 0, 0, 0.3171], ["Rh", "2h", 0.5, 0.5, 0.1559], ["Au", "1d", 0.5, 0.5, 0.5]], "relaxed_in": "r²SCAN", "starting_structure": "a calculated one from the Alexandria database"}, "values": {"mean_charges_e": {"Zr": 1.56, "Rh": -1.61, "Au": -1.46}, "mean_basin_volumes_Å3": {"Zr": 14.0, "Rh": 21.8, "Au": 24.8}}, "ground_state": {"method": "r²SCAN", "program": "our DFT code", "energy_above_hull_meV_per_atom": 88, "magnetic_order": "none"}, "run_times": {"this_property": ["Our DFT code, r²SCAN single point with Bader charges (6 atoms, 768 k-points): 14 s on 4 vCPUs (AMD EPYC)."]}}